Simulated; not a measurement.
{"formula": "RbSr2CdF8", "space_group": "Pmmm", "property": "refractive index and optical absorption", "method": {"name": "r²SCAN by independent particles, moved to HSE06's gap, without excitons, local fields, phonons or spin–orbit coupling", "program": "dft", "known_error": "We have no test on magnets, and in our tests on 54 other crystals with direct gaps over 1.2 eV, it missed the refractive index measured below the gap by 3% on average."}, "notes": ["The onsets share the error of HSE06's gap. We have no test on such magnets, and in our tests on 44 magnetic insulators of 3d metals HSE06 missed the measured gap by 0.7 eV on average.", "The remaining notes are on the crystal's structure and ground state.", "Where the moments lie on non-metals, the gap in r²SCAN can be far narrower than a hybrid functional's.", "r²SCAN can choose the wrong magnetic order, or give one to a crystal that really has none."], "caution": "Some of these results are doubtful; see the notes after them.", "values": {"refractive_index_at_long_wavelengths": 1.49, "electronic_permittivity": 2.22, "refractive_index_at_589_nm": 1.51, "refractive_index_at_589_nm_by_polarisation": {"along a": 1.47, "along b": 1.58, "along c": 1.47}, "birefringence_at_long_wavelengths": 0.103, "birefringence_at_589_nm": 0.117, "abbe_number": null, "onset_of_direct_absorption_at_1_per_μm_eV": 2.86, "onset_above_band_gap_eV": 0.51, "onset_of_direct_absorption_at_10_per_μm_eV": 5.61, "direct_absorption_at_589_nm_per_μm": 0, "efficiency_of_an_ideal_solar_cell_0.5_μm_thick_by_direct_absorption_percent": 4.4}, "structure": {"cell": {"a": 3.991, "b": 5.746, "c": 8.657}, "sites": [["Rb", "1a", 0, 0, 0], ["Sr", "2t", 0.5, 0.5, 0.2813], ["Cd", "1c", 0, 0, 0.5], ["F", "2o", 0.5, 0.3328, 0], ["F", "2p", 0.5, 0.233, 0.5], ["F", "4u", 0, 0.2473, 0.28]], "relaxed_in": "r²SCAN", "starting_structure": "a calculated one from the Alexandria database"}, "ground_state": {"method": "r²SCAN", "program": "dft", "energy_above_hull_meV_per_atom": 70, "magnetic_order": "antiferromagnetic", "kind_of_order_is_decided_in_this_method": false}, "notes_on_the_results": {"notes": ["Every transition is moved up by 1.79 eV, which makes the least direct gap 2.44 eV, as in HSE06. The band gap in HSE06 is 2.35 eV, and without phonons nothing is absorbed between the two.", "The transition across r²SCAN's least direct gap is forbidden or nearly so: its Kane energy 2|p|²/m is under 0.01 eV. No transition at that point up to 3.0 eV higher has a mean Kane energy of 1 eV.", "Direct absorption that is under 1 per μm, but can still matter in a thick piece, begins at the least direct gap of 2.44 eV.", "Some polarisation reaches 1 per μm at 2.84 eV, and each has done so by 4.67 eV. But they don't all reach it at once until 8.01 eV. By axis, it is first reached at 4.36 eV along a, 4.66 eV along b and 2.84 eV along c.", "Up to 9 eV, the mean ε₂, smoothed by 0.1 eV, has peaks of 0.26 at 4.8 eV and 3.2 at 5.7 eV.", "The mean index rises by 0.0196 from 656 to 486 nm, for an Abbe number of 25.9, which doesn't count, since the crystal absorbs at or near those wavelengths.", "Sunlight (AM1.5G) offers 8.1 mA/cm² above the band gap of 2.35 eV, of which a film 500 nm thick on a mirror, with no reflection at its front, absorbs 2.3 by direct transitions. With only the radiative loss of a perfect absorber with that gap, a film's efficiency would be 4.4%. That is as uncertain as the absorption near the edge.", "The shift exceeds the gap that it corrects, so the strength of the absorption near the edge is uncertain. Where that absorption is strong, the index is uncertain too, even at long wavelengths. In a magnet one shift for all transitions is crude, and those within an ion's own shell, which colour many such crystals, are missing.", "The remaining notes are on the crystal's structure and ground state.", "The crystal's relaxation began in space group P2/m with 12 atoms in the primitive cell, and ended within 0.03 Å of the higher symmetry of space group Pmmm.", "The magnetic order is undecided, since the lowest states are too close to rank with confidence.", "The gap depends on the order: in r²SCAN and on the same k-points, another state, with a net moment of 1.0 μB per formula unit, has a gap that is 0.18 eV narrower."]}, "run_times": {"this_property": ["HSE06 single point with band energies (24 atoms, 24 k-points, bands at 4 k-points, spin-polarised): 97 s on 16 vCPUs (Intel Xeon).", "r²SCAN single point with independent-particle optics (24 atoms, 120 k-points, 60-point k-mesh for the optics, 206 bands, k·p interpolation between the k-points, spin-polarised): 83 s on 16 vCPUs (Intel Xeon).", "r²SCAN single point with independent-particle optics (24 atoms, 120 k-points, 1 k-point for the optics, 52 empty bands, spin-polarised): 65 s on 16 vCPUs (Intel Xeon).", "Together these used 65 vCPU-minutes."]}}